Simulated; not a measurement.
{"reaction": "SiMe(OH)3 → SiMe(OH)2 + OH", "what": "Loss of OH from trihydroxy(methyl)silane as a radical, in the gas", "ligands": {"Me": "methyl", "OH": "hydroxo"}, "about": "Each species is calculated as one uncharged molecule in vacuum, in its lowest form found, whatever its form in a real solid, liquid or vapour. Molecules are chosen to fill series, and some have never been made.", "series": ["Loss of OH from MMe(OH)3 as a radical, in the gas", "Loss of X from SiMeX3 as a radical, in the gas", "Loss of OH from Si(OH)3Z as a radical, in the gas", "Loss of OH from Si(OH)ₙMe₄₋ₙ as a radical, in the gas"], "method": {"program": "The DFT code, in Gaussian basis sets, with all electrons and scalar relativity (X2C).", "structures": "Shapes, conformers and spins were searched with the learned potential OrbMol-v2. The lowest few of each spin were then relaxed in PBE0-D3(BJ), which also gave the harmonic vibrations. That used x2c-TZVPPall on C and H, and the energies' basis on other atoms.", "energies": "Single points on those structures, each with a search for lower electronic states, in x2c-TZVPPall (quadruple zeta from K on) with added diffuse functions, and with no counterpoise correction. Open shells are unrestricted, and so is a singlet where that lowers it. Each species has the spin that is lowest in ωB97M-V, which is the main method. ωB97M(2) is a double hybrid.", "CCSD(T)": "On restricted Hartree–Fock orbitals, in x2c-TZVPPall, plus MP2's change on going to x2c-QZVPPall with added diffuse functions. Hf to Hg instead have cc-pwCVTZ-PP and cc-pwCVQZ-PP, with core potentials. The valence is correlated, with any shells just under it, and the rest is frozen. It isn't extrapolated to a complete basis.", "thermal_terms": "An ideal gas at 1 bar, of rigid rotors with PBE0-D3(BJ)'s unscaled harmonic vibrations. The entropy of modes under about 100 cm⁻¹ is damped by Grimme's formula. Only one conformer counts, so entropies and free energies of floppy molecules are rough. All the methods share these terms, and the spin–orbit shift.", "charges_and_bond_orders": "Intrinsic charges and spin populations come from the DFT code's own form of intrinsic atomic orbitals, and bond orders are Wiberg–Mayer indices in similar orbitals.", "spin_orbit_coupling": "Only degenerate radicals' first-order lowering is counted, from their PBE0 orbitals, or for a free atom from the DFT code's built-in PBE atom."}, "check_against_measurements": "This reaction counts as unchecked, as the check had too few cases like it. On 36 measured main-group bond enthalpies (nearly all to H, halogens or alkyls, and none of them to Ga or In), ωB97M-V is off by a mean of 10 kJ/mol (3.1%), and passes the marks that were set beforehand.", "check_of_the_search": "Of 139 random reactions that were searched again, with 2.5 times the effort and other random starts, 0 of 263 species and 2 of 32 saddles came out over 4 kJ/mol lower. The largest fall in a barrier was 41 kJ/mol (13%). The reaction enthalpies moved by a mean of 0.1 kJ/mol (0.04%). That leaves out 1 whose repeat hadn't ended.", "products_less_reactants": {"enthalpy_at_298_K_kJ_per_mol": {"ωB97M-V": 570.9, "PBE0-D3(BJ)": 542.9, "r²SCAN-D4": 542.7, "ωB97M(2)": 569.8, "CCSD(T)": 569.5}, "agreement": "The 5 values agree on its sign. They span 28 kJ/mol, or 5% of ωB97M-V's.", "its_parts_kJ_per_mol": {"ωB97M-V electronic energy": 584.2, "spin–orbit shift": -0.8, "PBE0-D3(BJ) zero-point energy": -17.9, "heating to 298 K": 5.4}, "PBE0-D3(BJ)_entropy_at_298_K_J_per_mol_K": 161, "ωB97M-V_Gibbs_energy_at_1_bar_kJ_per_mol": {"298 K": 523, "500 K": 490, "700 K": 457}, "D3(BJ)_dispersion's_part_of_PBE0's_value_kJ_per_mol": 3.6}, "the_broken_bond_in_PBE0-D3(BJ)": {"ligand": "OH", "distances_Å": {"Si–O": 1.648}, "bond_order": 0.77, "relaxed_force_constant_N_per_m": 455, "ligand's_intrinsic_charge_e": -0.47, "ligand's_Bader_charge_e": -0.83, "electronic_energy_to_part_the_unrelaxed_fragments_kJ_per_mol": 557, "their_relaxation_afterwards_kJ_per_mol": {"the rest": -2, "the ligand": -1}}, "ceilings_on_the_rate": {"method": "A rough ceiling, as no path was searched: the equilibrium constant, times the rate at which the two products would rejoin if every collision of hard spheres 5 Å across did so, and at most kT/h. A barrier to rejoining, a change of spin or the need to line up makes the real rate lower, perhaps by powers of ten. It's the forward rate alone, in the high-pressure limit, so a small molecule at a reactor's pressure can be far slower, and a surface far faster. The rates aren't checked against measurements, and an error of 10 kJ/mol changes one 8-fold at 300 °C. The methods share their entropies, whose error can be tenfold too, and isn't in the spread.", "200 °C": {"log10_of_the_rate_per_s": {"ωB97M-V": -44.6, "PBE0-D3(BJ)": -41.5, "r²SCAN-D4": -41.5, "ωB97M(2)": -44.4, "CCSD(T)": -44.4}, "spread_across_methods_in_powers_of_ten": 3.1, "in_ωB97M-V": {"set_by": "the products' parting", "ΔH_kJ_per_mol": 571, "log10_of_the_prefactor_of_exp(−ΔH/RT)_per_s": 18.5}}, "300 °C": {"log10_of_the_rate_per_s": {"ωB97M-V": -33.6, "PBE0-D3(BJ)": -31.0, "r²SCAN-D4": -31.0, "ωB97M(2)": -33.5, "CCSD(T)": -33.5}, "spread_across_methods_in_powers_of_ten": 2.6, "in_ωB97M-V": {"set_by": "the products' parting", "ΔH_kJ_per_mol": 571, "log10_of_the_prefactor_of_exp(−ΔH/RT)_per_s": 18.4}}, "400 °C": {"log10_of_the_rate_per_s": {"ωB97M-V": -25.9, "PBE0-D3(BJ)": -23.7, "r²SCAN-D4": -23.7, "ωB97M(2)": -25.8, "CCSD(T)": -25.8}, "spread_across_methods_in_powers_of_ten": 2.2, "in_ωB97M-V": {"set_by": "the products' parting", "ΔH_kJ_per_mol": 570, "log10_of_the_prefactor_of_exp(−ΔH/RT)_per_s": 18.3}}}, "species": [{"species": "SiMe(OH)3", "name": "trihydroxy(methyl)silane", "formula": "CH6O3Si", "spin": "singlet", "starts_relaxed": {"by the learned potential": 32, "by DFT, until clearly higher": 2}, "in_PBE0-D3(BJ)": {"bonds_to_the_centre": [{"ligand": "Me", "count": 1, "distances_Å": {"Si–C": 1.846}, "bond_order": 0.82, "relaxed_force_constant_N_per_m": 309, "ligand's_intrinsic_charge_e": -0.32}, {"ligand": "OH", "count": 2, "distances_Å": {"Si–O": 1.648}, "bond_order": 0.77, "relaxed_force_constant_N_per_m": 455, "ligand's_intrinsic_charge_e": -0.47}, {"ligand": "OH", "count": 1, "distances_Å": {"Si–O": 1.638}, "bond_order": 0.79, "relaxed_force_constant_N_per_m": 462, "ligand's_intrinsic_charge_e": -0.46}], "angles_degrees": {"C–Si–O": [106, 113], "O–Si–O": [104, 109, 113]}, "centre's_charge_e": {"intrinsic": 1.72, "Bader": 3.18}, "dipole_moment_D": 1.4, "highest_filled_level_eV": -8.76, "orbital_gap_eV": 8.32, "zero_point_energy_kJ_per_mol": 210.2, "entropy_at_298_K_J_per_mol_K": 358, "strongest_harmonic_infrared_bands_[cm⁻¹,km/mol]": [[818, 160], [832, 179], [950, 196], [976, 252], [3947, 172]], "atoms_Å": "Si 0.000 0.000 0.000; C -1.518 -0.911 0.524; H -1.751 -0.706 1.570; H -2.371 -0.605 -0.084; H -1.392 -1.989 0.404; O 1.293 -0.310 0.974; H 1.597 -1.214 1.041; O 0.263 -0.440 -1.556; H 0.901 0.073 -2.052; O -0.172 1.628 0.085; H 0.314 2.065 0.783"}}, {"species": "SiMe(OH)2", "name": "dihydroxo(methyl)silicon", "formula": "CH5O2Si", "spin": "doublet", "⟨S²⟩_in_ωB97M-V": 0.751, "starts_relaxed": {"by the learned potential": 32, "by DFT, until clearly higher": 2}, "in_PBE0-D3(BJ)": {"bonds_to_the_centre": [{"ligand": "Me", "count": 1, "distances_Å": {"Si–C": 1.865}, "bond_order": 0.9, "relaxed_force_constant_N_per_m": 273, "ligand's_intrinsic_charge_e": -0.29}, {"ligand": "OH", "count": 1, "distances_Å": {"Si–O": 1.646}, "bond_order": 0.85, "relaxed_force_constant_N_per_m": 457, "ligand's_intrinsic_charge_e": -0.45}, {"ligand": "OH", "count": 1, "distances_Å": {"Si–O": 1.657}, "bond_order": 0.83, "relaxed_force_constant_N_per_m": 430, "ligand's_intrinsic_charge_e": -0.46}], "angles_degrees": {"C–Si–O": [105, 112], "O–Si–O": [107]}, "centre's_charge_e": {"intrinsic": 1.2, "Bader": 2.31}, "centre's_intrinsic_spin_population": 0.75, "dipole_moment_D": 1.32, "highest_filled_level_eV": -5.48, "orbital_gap_eV": 3.73, "zero_point_energy_kJ_per_mol": 169.7, "entropy_at_298_K_J_per_mol_K": 335, "strongest_harmonic_infrared_bands_[cm⁻¹,km/mol]": [[810, 140], [830, 183], [888, 135], [3929, 104], [3940, 106]], "atoms_Å": "Si 0.000 0.000 0.000; C 1.395 -1.055 0.647; H 2.012 -0.452 1.320; H 1.003 -1.910 1.200; H 2.019 -1.423 -0.168; O -0.839 0.475 1.334; H -1.491 1.165 1.214; O 0.543 1.376 -0.747; H 0.660 1.337 -1.696"}}, {"species": "OH", "name": "hydroxyl radical", "formula": "HO", "smiles": "[OH]", "spin": "doublet", "⟨S²⟩_in_ωB97M-V": 0.753}], "run_times": ["search over shapes, conformers and spins, with the learned potential OrbMol-v2, 3 runs (2 to 11 atoms): 14 to 30 s each on 4 vCPUs (AMD EPYC, Intel Xeon).", "PBE0-D3(BJ) relaxations and vibrations, in the DFT code, 3 runs (2 to 11 atoms): 5 to 70 s each on 4 vCPUs (AMD EPYC).", "single points in four functionals, with PBE0's charges and bond orders, in the DFT code, 3 runs (2 to 11 atoms): 8 to 57 s each on 4 vCPUs (AMD EPYC).", "CCSD(T) in a triple-zeta basis, and MP2 in a quadruple-zeta one, in the DFT code, 2 runs (9 to 11 atoms): 51 to 80 s each on 8 vCPUs (AMD EPYC).", "CCSD(T) in a triple-zeta basis, and MP2 in a quadruple-zeta one, in the DFT code (2 atoms): 3 s on 4 vCPUs (AMD EPYC).", "PBE0-D3(BJ) single points of the two unrelaxed fragments, in the DFT code (9 atoms): 7 s on 4 vCPUs (AMD EPYC)."]}